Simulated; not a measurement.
{"formula": "V2RhGa", "space_group": "Pmmn", "property": "magnetocrystalline anisotropy and orbital moments", "method": {"name": "r²SCAN with spin–orbit coupling, in the projected form, by second variation, summed by tetrahedra, without the spins' canting", "program": "dft", "known_error": "On 20 ferromagnetic metals in our tests, given their measured structures and orders, it had the measured easy direction for 16 and the anisotropy constant within a factor of two for 10, but another order can reverse its sign. r²SCAN has no unique form for spins that can tilt. On 60 random magnets with small cells, in the DFT code but with smearing, older PAW data and coarser k-meshes, the spin–orbit part in its multicollinear form, which we trust less, differed from the projected form's by a median of 21%, and had the other sign for 6."}, "notes": ["The anisotropy is for 0 K, and includes the dipolar energy. We haven't tested the orbital moments against measurements.", "The remaining notes are on the crystal's structure and ground state.", "r²SCAN can give a metal moments that are too large, or that the real one lacks, and can choose the wrong order."], "caution": "The crystal's structure or ground state is in some doubt; see the notes after the results.", "values": {"anisotropy_constant_MJ_per_m3": 0.72, "anisotropy_energy_meV_per_magnetic_atom": 0.12, "easy_axis": "[0.02 0 1]", "hard_axis": "b", "direction_is_clear_of_the_k_point_error": true, "orbital_moments_μB": {"spins along [0.02 0 1]": {"V": -0.008}, "spins along [1 0 −0.01]": {"V": -0.01}}}, "structure": {"origin_choice": 2, "cell": {"a": 4.383, "b": 5.121, "c": 4.892}, "sites": [["V", "4e", 0.25, 0.5063, 0.1508], ["Rh", "2a", 0.25, 0.25, 0.6461], ["Ga", "2b", 0.25, 0.75, 0.653]], "relaxed_in": "r²SCAN", "starting_structure": "a calculated one from the Alexandria database"}, "ground_state": {"method": "r²SCAN", "program": "dft", "energy_above_hull_meV_per_atom": 48, "magnetic_order": "antiferromagnetic"}, "notes_on_the_results": {"notes": ["In the calculated order, spins are opposed in all of the V–V pairs at 2.50 Å and in all at 2.63 Å. The real crystal's pattern can be another.", "Spin–orbit coupling is added to the collinear state by second variation. In r²SCAN the spin moments within atomic spheres are V ±1.20 μB.", "The easiest direction is [0.02 0 1]. Spins along [1 0 −0.01] cost 0.123 meV per magnetic atom more, and along b, the hardest, 0.134. The barrier between the first two is K = 0.72 MJ/m³, to within about 0.02 from the k-points and how they are summed. The order has less symmetry than the crystal, and these directions are for one of its domains.", "In meV per magnetic atom, the energy along [1 0 −0.01] less that along [0.02 0 1] is made of +0.125 from spin–orbit coupling in second variation with smearing, −0.002 from removing the smearing and +0.000 from the dipolar fields between the atoms (without a sample's shape). Half the change in each element's spin–orbit energy is V +0.015, Rh +0.108, Ga −0.003. That splits what two elements cause together equally between them, and would add up to the first part if second order were exact.", "Orbital moments are means over a site's atoms, projected on orthogonalised (Löwdin) atomic orbitals, in second variation, and positive where parallel to the atom's spin.", "The dipolar part is summed over the spin density of the run without spin–orbit coupling. It leaves out each atom's field on itself, taking an atom to be all the points that lie nearest to it.", "In its projected form, r²SCAN sees the spin density only along the direction that is being tested, so a tilt of the spins away from that direction has no exchange field. Symmetry lets the spins cant when they lie along some of these directions. The projected form leaves out the energy of that canting, which can exceed the whole anisotropy, and reverse its sign.", "The finest k-mesh has 1,536 points. The directions' energies are summed on it by tetrahedra, which have no smearing but converge more slowly with the k-mesh. The density, the spin and orbital moments and the elements' shares have a Gaussian smearing of 0.1 eV. The PAW data and the cutoff, of 495 eV, are the defaults of the DFT code.", "The remaining notes are on the crystal's structure and ground state.", "In its magnetic order, a distortion shifts atoms by up to 0.01 Å, which is averaged out in the structure that is given."]}, "run_times": {"this_property": ["r²SCAN single point (16 atoms, 192 k-points, spin-polarised): 71 s on 8 vCPUs (Intel Xeon).", "NumPy and SciPy, dipolar sum over the spin density: 10 s on 8 vCPUs (Intel Xeon).", "r²SCAN single point with force-theorem magnetic anisotropy, continued from the converged state (16 atoms, 192 k-points, 1,536-point k-mesh for the non-self-consistent bands, spin-polarised): 24 min on 8 vCPUs (Intel Xeon).", "Together these used 3.4 vCPU-hours."]}}